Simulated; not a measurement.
{"formula": "NaCuAsO4", "space_group": "P2_1/c", "property": "a calculation that gave no result", "of": {"calculation": "magnetocrystalline anisotropy", "settings": {"functional": "r2SCAN", "self-consistent": false}}, "method": {"name": "magnetocrystalline anisotropy, for the crystal as relaxed in r²SCAN+U (U = 3 eV on Cu)", "program": "dft"}, "notes": ["The remaining notes are on the crystal's structure and ground state.", "In our tests on ten oxides and oxychlorides of divalent Cu, the gap in r²SCAN with a U missed measured ones by 0.4 eV on average, and was from 1.0 too narrow to 0.4 too wide.", "r²SCAN+U can choose the wrong magnetic order, or give one to a crystal that really has none."], "structure": {"cell": {"a": 5.984, "b": 10.796, "c": 10.405, "beta": 91.44}, "sites": [["Na", "4e", 0.126, 0.1508, 0.3806], ["Na", "4e", 0.3696, 0.6308, 0.1196], ["Cu", "4e", 0.1498, 0.6182, 0.5114], ["Cu", "4e", 0.3722, 0.1004, 0.7794], ["As", "4e", 0.1264, 0.6206, 0.8237], ["As", "4e", 0.3742, 0.1364, 0.0919], ["O", "4e", 0.1046, 0.03, 0.6685], ["O", "4e", 0.1175, 0.7143, 0.9544], ["O", "4e", 0.1327, 0.7021, 0.6853], ["O", "4e", 0.1449, 0.0439, 0.089], ["O", "4e", 0.3458, 0.2332, 0.2155], ["O", "4e", 0.361, 0.5333, 0.842], ["O", "4e", 0.3845, 0.5545, 0.377], ["O", "4e", 0.4012, 0.2049, 0.9484]], "relaxed_in": "r²SCAN+U (U = 3 eV on Cu)", "starting_structure": "a measured one from the Crystallography Open Database"}, "ground_state": {"method": "r²SCAN+U", "program": "dft", "energy_above_hull_meV_per_atom": 0, "magnetic_order": "ferrimagnetic"}, "notes_on_the_results": {"notes": ["The anisotropy is not settled, since second variation couldn't be solved, and self-consistent runs alone aren't made for an order of so low a symmetry. The finest k-mesh has 16 points, with a smearing of 0.05 eV.", "The remaining notes are on the crystal's structure and ground state.", "Its opposed Cu moments are equal, as in an antiferromagnet, and it counts as ferrimagnetic only because no symmetry relates their sites."]}, "run_times": {"this_calculation": ["r²SCAN single point with force-theorem magnetic anisotropy, stopped by an error (56 atoms, 16 k-points, spin-polarised): 3.0 min on 16 vCPUs (Intel Xeon).", "r²SCAN single point (56 atoms, 16 k-points, spin-polarised): 78 s on 16 vCPUs (Intel Xeon).", "pymatgen, Ewald sums of magnetic dipoles: 1 s on 4 vCPUs (AMD EPYC).", "Together these used 68 vCPU-minutes."]}}